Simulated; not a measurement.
{"material": "amorphous Ti₅₇La₃₁Al₁₂ oxide", "nominal_atomic_percent": {"Al": 4.31, "La": 11.13, "O": 64.09, "Ti": 20.47}, "how_its_cells_were_made": "The learned potential PET-MAD-S 1.6 cooled 6 melts of about 101 atoms (starting temperature 3600 to 4100 K) at 79 to 91 K/ps, with its pressure corrected to DFT's, to 45% of their starting temperature, and then to 300 K in a few ps. VASP, in r²SCAN+rVV10 without spin, then relaxed each glass's atoms and volume at 0 K. Springs kept the hot anions from pairing. So fast a quench leaves more disorder than a real glass has, and the composition may really crystallise or unmix.", "cell": "Number 2 of 6. One cell's values scatter about the glass's.", "atoms_in_the_cell": {"Al": 4, "La": 12, "O": 66, "Ti": 21}, "structure": {"method": "A learned potential's quench, last relaxed in r²SCAN+rVV10 by our DFT code.", "cubic_cell_side_angstrom": 11.153, "positions_angstrom": {"Al": [[1.71, 0.59, 5.92], [0.91, 8.64, 0.9], [6.95, 8.52, 7.08], [4.51, 0.4, 2.9]], "La": [[5.59, 0.7, 6.37], [7.74, 6.05, 2.23], [3.33, 3.07, 4.5], [4.4, 8.38, 1.24], [4.37, 6.73, 5.54], [9.25, 10.42, 10.83], [9.68, 2.19, 7.6], [7.92, 5.5, 9.29], [10.73, 2.98, 10.95], [1.37, 7.68, 8.42], [4.26, 1.99, 0.08], [10.16, 5.94, 5.9]], "O": [[10.11, 9.37, 4.6], [5.99, 2.83, 7.52], [0.58, 9.08, 2.67], [4.04, 6.63, 10.86], [8.71, 3.24, 9.58], [6.08, 8.38, 5.54], [0.64, 5.0, 0.32], [10.15, 3.13, 2.4], [7.83, 1.74, 3.17], [1.38, 1.84, 4.76], [2.33, 6.68, 1.8], [1.27, 4.19, 3.52], [6.51, 7.32, 8.27], [8.7, 1.61, 0.52], [3.28, 4.27, 6.72], [6.54, 6.38, 0.21], [0.65, 0.78, 7.35], [7.62, 4.55, 4.24], [9.34, 11.1, 6.45], [5.77, 5.12, 6.51], [10.47, 3.61, 5.51], [2.47, 9.52, 1.03], [0.46, 10.02, 10.9], [4.69, 0.55, 8.89], [0.97, 5.67, 7.07], [0.4, 3.38, 8.64], [5.71, 2.94, 4.79], [8.43, 4.59, 7.06], [10.18, 8.01, 1.03], [2.44, 7.61, 4.46], [1.63, 10.16, 5.25], [10.13, 6.57, 9.33], [0.16, 1.05, 1.35], [8.64, 8.15, 6.72], [0.23, 8.13, 6.33], [6.11, 4.42, 1.9], [10.61, 9.53, 8.41], [4.91, 8.99, 10.03], [10.48, 0.97, 9.61], [7.86, 2.01, 5.91], [10.14, 1.13, 4.03], [6.16, 3.39, 10.63], [2.24, 5.49, 9.36], [9.22, 10.55, 2.11], [2.07, 1.07, 10.39], [7.47, 9.31, 10.21], [3.57, 4.3, 0.55], [8.14, 8.21, 3.19], [6.16, 0.61, 11.0], [3.71, 7.45, 7.85], [1.19, 7.39, 10.81], [5.28, 5.26, 9.23], [7.16, 10.65, 4.7], [7.76, 0.73, 9.09], [9.13, 5.37, 0.37], [5.2, 1.98, 2.38], [3.39, 2.94, 8.89], [0.11, 6.7, 3.96], [5.66, 7.45, 3.11], [3.17, 1.23, 6.74], [5.41, 10.05, 2.67], [3.12, 0.7, 1.79], [2.27, 10.32, 8.59], [3.51, 5.33, 3.97], [4.15, 0.65, 4.54], [6.41, 10.05, 7.7]], "Ti": [[1.78, 4.35, 8.05], [2.37, 5.69, 0.11], [6.23, 10.41, 9.58], [1.64, 0.13, 0.78], [1.86, 6.02, 3.43], [6.51, 3.04, 3.16], [5.35, 5.01, 0.14], [3.04, 0.95, 8.54], [6.5, 8.94, 3.8], [4.89, 7.32, 9.18], [9.95, 9.36, 6.58], [4.72, 4.0, 7.94], [0.54, 10.91, 8.94], [10.54, 6.43, 11.06], [0.95, 8.68, 4.56], [9.51, 1.43, 2.28], [7.47, 1.99, 10.34], [8.51, 0.67, 4.9], [9.81, 9.04, 2.81], [0.02, 2.92, 4.07], [7.06, 3.97, 5.95]]}}, "density": {"method": "The volume that VASP's r²SCAN+rVV10 gave after the learned potential's quench.", "known_error": "It was 4% from the measured density (root mean square) in 45 oxide glasses and dense films.", "g_per_cm3": 4.59}, "thermal_conductivity": {"method": "Calculated by the harmonic theory of Allen and Feldman, in r²SCAN+rVV10 without spin, by our plane-wave PAW DFT code. That relaxed the cell's atoms again at its volume, to 0.003 eV/Å, and found its force constants by perturbation theory, at 500 eV and Γ. They were interpolated to 4×4×4 wavevectors, with the long-ranged forces of the Born charges. A mode's diffusivity sums its couplings to the others by the heat flux, and we gave that sum's delta function a Gaussian's standard deviation of 1.1 meV, which is four spacings of the lower half of the modes. The modes have Bose–Einstein statistics, and the structure is frozen at every temperature. Anharmonicity, the long free paths of sound waves, any electrons' heat and a film's interfaces are left out.", "known_error": "It usually reads low, and it failed its check on films. For about 55 bulk oxide glasses at room temperature, it gave a median 0.8 of the measured value, and 0.65 to 1.1 for eight in ten. About a quarter of those were measured as diffusivities, which we multiplied by our own heat capacities. For 19 oxide and nitride films the median was 0.8 too, but that range was 0.5 to 1.6, and it predicted the changes between one laboratory's films no better than assuming none. In–Zn and In–Ga–Zn oxides read 0.45 to 0.75, and no oxide of Hf or Zr could be checked. Other temperatures are nearly unchecked, and the cold values can be much lower still, as Si₃N₄'s was at 100 K.", "at_300_k_w_per_m_k": 0.852, "along_x_y_and_z_at_300_k_w_per_m_k": [0.856, 0.833, 0.867], "by_temperature_w_per_m_k": {"100 K": 0.39, "150 K": 0.563, "200 K": 0.691, "250 K": 0.785, "300 K": 0.852, "400 K": 0.938, "500 K": 0.986, "600 K": 1.02}}, "dielectric_response": {"method": "Perturbation theory in r²SCAN+rVV10 by our DFT code, on a shifted 2×2×2 mesh, with the ions' part from the harmonic modes at Γ. One soft mode can dominate that part in a cell.", "known_error": "These weren't themselves checked against measurements. In 356 oxide cells both constants were a median 2% above those of a method in VASP, whose static constant erred by about 25% against measured oxides. That one was 1.6 to 1.8 times too high for five of nine films with much La or Zr, and only 0.4 to 0.6 of the four highest measured constants, those of Nb₂O₅, SrTa₂O₆, LaLuO₃ and a bismuth borate.", "electronic_dielectric_constant": 4.41, "static_dielectric_constant": 22.0, "mean_born_charges_e": {"Al": 3.17, "La": 4.26, "O": -2.46, "Ti": 4.71}}, "run_times": ["r²SCAN+rVV10 relaxation, perturbation theory with a field and Allen–Feldman sums in our DFT code (103 atoms): 758 s on 16 vCPUs (AMD EPYC)."]}